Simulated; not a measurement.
{"capacitor": "A film of wurtzite Al₀.₆₇Sc₀.₃₃N (0001), 8 cation planes thick, at the polar bulk's lattice, between Al(111) electrodes", "model": "It's a periodic stack at 0 K, which starts as one domain with abrupt, coherent interfaces, though the search may move their outermost anions. One slab of the electrode joins the film's top to the next image's bottom, which shorts the capacitor. The cell's area is 27.6 Å², each plane has 3 of the film's cations, and the electrodes are strained onto it. The alloy is one ordered arrangement, with the same composition in every layer, and its rarer cations in zigzag chains of neighbours across the film, so its gap can differ from a random alloy's. Unless a change is named, the film starts stoichiometric, in whole bilayers. Polarisation is counted from the flat, layered form's, so it points to the metal-polar face.", "method": "Plane-wave PAW DFT in VASP 6.6.1 at 520 eV, with 6 irreducible k-points, Gaussian smearing of 0.15 eV and no spin. For each face the learned potential PET-MAD proposed structures, from a basin-hopping search of the registry and the outermost atoms' places, at one orientation of the electrode. Where it found several low ones, they were ranked by three DFT steps each, in a film of 6 cation planes whose middle was held as in the bulk. The whole stack's atoms and its third cell vector were then relaxed in r²SCAN+rVV10, with PET-MAD proposing the steps. Every other method is a single point on that structure. A barrier is the distance from the Fermi level to the film's band edge, extrapolated to its outermost cations along the straight line of the electrostatic potential at its middle's atoms, whose slope is the field. In a polar (001) fluorite that line is fitted with a tail from each face, which falls to 31% a plane, so its field is the one that the middle would have without the faces' distortions. r²SCAN+rVV10's edges are those of a crystal that repeats the film's middle, on a Γ-centred mesh and without spin–orbit coupling. Each other method's edges are those, moved by its difference from r²SCAN+rVV10 in the bulk. r²SCAN+rVV10, PBEsol, LDA and RPBE, whose gaps are too small, are each self-consistent in the whole stack, as is TASK, whose gap is wider. The values with HSE06's edges keep r²SCAN+rVV10's potential and Fermi level in the stack. The polarisation is the Berry phase of the crystal that repeats the middle, and the displacement field adds the electrons' response to the film's field, by PBEsol's optical permittivity. A layer's offset is null where it lacks a fifth or more of the bulk's anions. A contact is a pair within 1.2 times the sum of its covalent radii, and isn't a bond where anions lie between two metals.", "known_errors": "These ideal interfaces miss our marks against measured ones, which are rough, oxidised and full of defects. Our 52 barriers with HSE06's edges are a mean of 0.6 eV (28%) off, counting three that we couldn't calculate as wholly wrong, and their changes between electrodes 0.47 eV (94%), with 71% of signs right. In GaN the Fermi level always came out too near the valence band, by up to 1.2 eV. In our own tests, HSE06 in the whole stack differed from its edges alone by a mean of 0.15 eV, and by up to 0.7 (25%). An electrode twice as thick moved two stacks' barriers by up to 0.07 eV (3%), and Quantum ESPRESSO matched VASP's PBEsol barriers to a mean of 0.01 eV (under 1%). The barriers' changes on switching also miss our mark. Eight are a mean of 0.7 eV (130%) from measured ones, which is worse than guessing no change. SrRuO₃'s screening length on BaTiO₃ is 2.1 and 3.4 times two measured ones. An electrode twice as thick moved two stacks' changes by 0.05 eV (14 and 10%). Faces of nearly the same energy can have very different barriers, and the search can miss a lower one. Between HfO₂, Hf₀.₅Zr₀.₅O₂ and ZrO₂ on one electrode, beyond the usual shift between those films, 30% of the barriers differed by over 0.25 eV (14% of their mean), and the worst by 2.5 eV, which can reverse the change on switching. So such a difference may come from the face that was found, and not from the film or electrode.", "numerical_checks": "The relaxation took 6 DFT points, and left a largest force of 0.013 eV/Å. A single point with spin ended with no moment over 0.05 µB. A finer k-mesh moves PBEsol's barriers by up to 0.030 eV (1.1% of its gap), and the voltage across the film from 0.132 to 0.145 V (by 10%).", "the_film's_bulk": {"lattice": "stress-free", "atoms_in_its_cell": 12, "that_cell's_r²SCAN+rVV10_edges_A": [5.636, 5.657, 4.96], "angles_deg": [90.0, 90.0, 119.9], "gaps_eV": {"r²SCAN+rVV10": 3.28, "PBEsol": 2.8, "LDA": 2.75, "RPBE": 2.94, "TASK": 3.93, "HSE06": 4.2}, "the_polar_phase's_r²SCAN+rVV10_polarisation_across_the_film_uC_per_cm2": 106.3, "its_PBEsol_optical_permittivity": 5.7}, "the_electrodes": {"crystal": "fcc Al", "face": "Al(111)", "r²SCAN+rVV10_bulk_a_b_c_A": [3.984, 3.984, 3.984], "principal_strains_to_fit_the_film_percent": [0.5, 0.0], "atomic_planes": 5, "atoms_in_its_first_plane": {"Al": 4}}, "on_switching": {"about": "The downward state is the upward one inverted. Each polarity has its own lowest interfaces, so these include any change in their bonding or registry, which a real electrode may not follow. The effective screening length is ε₀ times the barrier's change over the displacement field's, and is negative where that bonding outweighs the imperfect screening.", "either_electrode": {"electron_barrier_with_the_polarisation_pointing_away_less_towards_it_eV": {"r²SCAN+rVV10": -0.16, "PBEsol": -0.13, "LDA": -0.12, "RPBE": -0.14, "TASK": -0.2, "the_methods_agree_in_sign": "yes", "PBEsol_on_a_finer_k-mesh": -0.14}, "r²SCAN+rVV10_effective_screening_length_A": -0.007}}, "polarised_upwards": {"outcome": "It stays polar, with 101% of the bulk's polarisation across its middle.", "between_the_outermost_cation_planes_A": 17.43, "barriers_at_the_bottom_and_top_eV": {"HSE06's edges on r²SCAN+rVV10's line-up": {"for_electrons": [1.31, 1.47], "for_holes": [2.95, 2.79]}, "r²SCAN+rVV10": {"for_electrons": [0.97, 1.14], "for_holes": [2.38, 2.22]}, "PBEsol": {"for_electrons": [0.74, 0.87], "for_holes": [2.13, 2.0]}, "LDA": {"for_electrons": [0.69, 0.81], "for_holes": [2.13, 2.01]}, "RPBE": {"for_electrons": [0.85, 0.99], "for_holes": [2.16, 2.02]}, "TASK": {"for_electrons": [1.29, 1.49], "for_holes": [2.71, 2.51]}, "PBEsol_on_a_finer_k-mesh": {"for_electrons": [0.71, 0.85], "for_holes": [2.16, 2.01]}}, "upward_field_in_the_film_MV_per_cm": {"r²SCAN+rVV10": 0.9, "PBEsol": 0.8, "LDA": 0.7, "RPBE": 0.8, "TASK": 1.2}, "r²SCAN+rVV10_in_the_middle": {"upward_polarisation_of_its_structure_at_no_field_uC_per_cm2": 107.5, "upward_displacement_field_uC_per_cm2": 108.0, "strain_across_the_film_percent": 0.2}, "r²SCAN+rVV10_cation_planes_from_the_bottom": {"height_A": [0.0, 2.49, 4.99, 7.47, 9.96, 12.44, 14.91, 17.43], "cations'_offset_above_their_layer's_anions_A": [0.49, 0.51, 0.52, 0.51, 0.51, 0.51, 0.5, 0.55], "that_offset_in_the_bulk_A": [0.5, 0.5, 0.5, 0.5, 0.5, 0.5, 0.5, 0.5], "states_at_the_Fermi_level_per_eV_and_cation": [0.029, 0.0037, 0.00052, 0.00014, 0.00022, 0.0012, 0.0083, 0.067], "cations'_mean_Bader_charge_e": [2.22, 2.23, 2.22, 2.23, 2.23, 2.23, 2.23, 2.06]}, "r²SCAN+rVV10_interfaces": {"bottom": {"outermost_cations_to_the_electrode's_first_plane_A": 2.59, "that_plane's_buckling_A": 0.89, "outermost_non-metals'_heights_beyond_those_cations_A": {"N": [0.34, 0.56, 0.57]}, "contacts_from_the_film_to_the_electrode": [{"pair": "N–Al", "per_nm2": 10.9, "shortest_and_mean_A": [1.92, 1.94]}, {"pair": "Sc–Al", "per_nm2": 14.5, "shortest_and_mean_A": [2.97, 3.24]}], "Bader_charge_of_the_electrode's_nearer_half_e_per_nm2": 5.68, "outermost_non-metals'_mean_Bader_charges_e": {"N": -2.28}, "search": "PET-MAD relaxed 192 structures, and DFT tried 4. In J/m² over the chosen one they had 0.00, 0.16, 0.41, 0.45 in r²SCAN+rVV10, roughly, and 0.00, 0.07, 0.30, 0.31 on PET-MAD."}, "top": {"outermost_cations_to_the_electrode's_first_plane_A": 2.69, "that_plane's_buckling_A": 0.09, "outermost_non-metals'_heights_beyond_those_cations_A": {"N": [-0.57, -0.56, -0.52]}, "contacts_from_the_film_to_the_electrode": [{"pair": "Al–Al", "per_nm2": 3.6, "shortest_and_mean_A": [2.72, 2.72]}, {"pair": "Sc–Al", "per_nm2": 10.9, "shortest_and_mean_A": [3.05, 3.12]}], "Bader_charge_of_the_electrode's_nearer_half_e_per_nm2": -2.96, "outermost_non-metals'_mean_Bader_charges_e": {"N": -2.24}, "search": "PET-MAD relaxed 192 structures, and DFT tried 2. In J/m² over the chosen one they had 0.01, 0.00 in r²SCAN+rVV10, roughly, and -0.04, 0.00 on PET-MAD."}}, "r²SCAN+rVV10_structure": {"formula": "N24Sc8Al36", "cell_A": [[5.636, 0.0, 0.0], [-2.818, 4.905, 0.0], [1.687, -0.14, 32.268]], "atoms_x_y_z_A": "Al 1.49 0.86 -5.20; Al 4.23 0.91 -5.17; Al 2.80 3.26 -5.16; Al 0.01 3.31 -4.74; Al 0.05 0.04 -3.18; Al 1.60 2.72 -2.45; Al 4.33 2.19 -2.44; Al 2.49 0.10 -2.29; N 1.77 3.11 -0.57; N -1.04 1.92 -0.56; N 2.14 0.06 -0.34; Sc -0.03 0.06 -0.21; Al 2.86 1.75 0.10; Al 0.04 3.28 0.11; N 2.92 1.85 1.96; N 0.11 3.18 1.97; N 5.50 0.06 2.02; Sc 1.94 0.06 2.43; Al -0.93 1.72 2.53; Al 1.89 3.31 2.53; N -0.99 1.83 4.41; N 1.83 3.20 4.41; N 2.04 0.06 4.60; Sc -0.04 0.06 4.96; Al 0.04 3.29 5.00; Al 2.86 1.74 5.00; N 0.12 3.19 6.89; N 2.94 1.84 6.89; N 5.53 0.06 7.11; Sc 1.98 0.06 7.42; Al -0.92 1.75 7.50; Al 1.89 3.28 7.50; N -1.00 1.85 9.38; N 1.82 3.18 9.38; N 2.05 0.06 9.58; Sc 5.59 0.06 9.90; Al 0.04 3.28 9.98; Al 2.86 1.75 9.98; N 0.12 3.18 11.86; N 2.94 1.85 11.86; N 5.51 0.06 12.08; Sc 1.98 0.06 12.36; Al -0.93 1.75 12.48; Al 1.89 3.28 12.48; N -1.01 1.86 14.36; N 1.81 3.17 14.37; N 2.07 0.06 14.50; Sc -0.02 0.07 14.80; Al 0.03 3.30 14.96; Al 2.85 1.73 14.97; N 0.09 3.20 16.86; N 2.91 1.83 16.87; N 5.50 0.07 16.91; Al 1.89 3.33 17.39; Al -0.92 1.71 17.42; Sc 1.90 0.06 17.47; Al -1.14 3.21 20.09; Al 0.30 0.80 20.10; Al 1.70 3.21 20.10; Al 3.13 0.74 20.18; Al 0.31 2.40 22.40; Al 3.13 2.41 22.42; Al 1.74 4.84 22.44; Al -1.10 4.85 22.54; Al 4.53 1.56 24.72; Al 0.31 4.00 24.83; Al 3.10 3.98 24.85; Al 1.71 1.59 24.86"}}, "notes_on_the_results": {"doubts": ["In this stack, the bottom electrode's plane 1, counted from the film, rearranged, with atoms 0.4 Å (rms) from its crystal's sites."]}, "run_times": ["r²SCAN+rVV10 relaxation of the film's bulk crystal in VASP (12 atoms): 1,844 s on 32 vCPUs (AMD EPYC).", "r²SCAN+rVV10, PBEsol, LDA, RPBE, TASK band edges of the film's bulk crystal in VASP (12 atoms): 82 s on 32 vCPUs (Intel Xeon).", "HSE06 band edges of the film's bulk crystal in VASP (12 atoms): 927 s on 32 vCPUs (AMD EPYC).", "r²SCAN+rVV10 Berry phases and PBEsol optical permittivity of the film's bulk crystal in VASP (12 atoms): 672 s on 32 vCPUs (AMD EPYC).", "r²SCAN+rVV10 relaxation of an electrode's bulk crystal in VASP (4 atoms): 194 s on 16 vCPUs (AMD EPYC).", "search for an interface's structure with the learned potential PET-MAD, 2 runs (44 atoms): 204 to 251 s each on 32 vCPUs (AMD EPYC, Intel Xeon).", "first relaxation of a capacitor with the learned potential PET-MAD, 6 runs (56 to 68 atoms): 14 to 21 s each on 8 vCPUs (AMD EPYC, Intel Xeon).", "r²SCAN+rVV10 relaxation of a capacitor in VASP, with steps from PET-MAD, 6 runs (56 to 68 atoms): 546 to 890 s each on 32 vCPUs (AMD EPYC, Intel Xeon).", "r²SCAN+rVV10 single point of a capacitor in VASP, with Bader charges by critic2 (68 atoms): 266 s on 32 vCPUs (Intel Xeon).", "PBEsol, LDA, RPBE single points of a capacitor in VASP (68 atoms): 239 s on 32 vCPUs (AMD EPYC).", "PBEsol single point of a capacitor in VASP (68 atoms): 233 s on 32 vCPUs (AMD EPYC).", "r²SCAN+rVV10 single point of a capacitor with spin in VASP (68 atoms): 531 s on 32 vCPUs (Intel Xeon).", "TASK single point of a capacitor in VASP (68 atoms): 276 s on 32 vCPUs (AMD EPYC).", "r²SCAN+rVV10 band edges and Berry phase of a crystal that repeats the film's middle in VASP (12 atoms): 90 s on 32 vCPUs (AMD EPYC)."]}